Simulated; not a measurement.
{"formula": "SrCu2Au10", "space_group": "Fmmm", "property": "Mössbauer parameters", "of": {"nucleus": "197Au"}, "method": {"name": "r²SCAN", "program": "dft", "known_error": "Those of linear gold(I) were 11 to 38% too small, and those of square-planar gold(III) up to 1.9 mm/s off, most of all where the measured one is near zero."}, "notes": ["Spin–orbit coupling is left out, which can move the gradients at and beside Au. In our tests it moved some heavy elements' by next to nothing, and Bi's in Bi₂Se₃ by over half."], "structure": {"cell": {"a": 5.433, "b": 13.206, "c": 13.239}, "sites": [["Sr", "4a", 0, 0, 0], ["Cu", "8d", 0.25, 0, 0.25], ["Au", "8e", 0.25, 0.25, 0], ["Au", "16m", 0, 0.1057, 0.3852], ["Au", "16m", 0, 0.1651, 0.179]], "relaxed_in": "r²SCAN", "starting_structure": "a calculated one from the Alexandria database"}, "values": {"sites": {"Au1": {"isomer_shift_mm_per_s": null, "quadrupole_splitting_mm_per_s": -2.32, "Vzz_1e21_V_per_m2": -20.4, "asymmetry": 0.68, "Vzz_axis": "at 23° to its shortest bond (to Au)"}, "Au2": {"isomer_shift_mm_per_s": null, "quadrupole_splitting_mm_per_s": -2.01, "Vzz_1e21_V_per_m2": -19.0, "asymmetry": 0.0, "Vzz_axis": "at 32° to its shortest bond (to Cu)"}, "Au3": {"isomer_shift_mm_per_s": null, "quadrupole_splitting_mm_per_s": 1.49, "Vzz_1e21_V_per_m2": 13.0, "asymmetry": 0.73, "Vzz_axis": "towards a neighbouring Au"}}}, "ground_state": {"method": "r²SCAN", "program": "dft", "energy_above_hull_meV_per_atom": 14, "magnetic_order": "none"}, "notes_on_the_results": {"notes": ["The parameters are for atoms at rest. Velocities are for the γ ray of 77.3 keV. The splitting has the sign of eQVzz, for the ground level's tabulated quadrupole moment Q of +547 mb (Stone, IAEA, INDC(NDS)-0833, 2021). A site's number counts its element's sites in the structure's order.", "At Au1 the isomer shift comes out as +0.61 mm/s.", "At Au2 the isomer shift comes out as +1.26 mm/s.", "At Au3 the isomer shift comes out as +0.93 mm/s.", "By Löwdin's projections in the DFT code, Au1's d orbitals hold 9.73 electrons, and dxy + dx²−y² − (dxz + dyz)/2 − dz² is +0.03, with z along the axis of Vzz; Au2's d orbitals hold 9.75 electrons, and dxy + dx²−y² − (dxz + dyz)/2 − dz² is +0.03, with z along the axis of Vzz; Au3's d orbitals hold 9.79 electrons, and dxy + dx²−y² − (dxz + dyz)/2 − dz² is +0.01, with z along the axis of Vzz. These counts move charge from anions to cations, so they compare only between sites with like neighbours, and to about 0.03 electron. A positive imbalance makes Vzz more positive, but uneven p orbitals, which aren't counted, often outweigh it.", "The isomer shift is against a source in Pt, from the density at the nucleus by a straight line that is fitted to the measured shifts of 12 sites. It misses those by nearly a fifth of their range, so the shift isn't given as a value."]}, "run_times": {"this_property": ["r²SCAN single point with electric field gradients (13 atoms, 768 k-points): 90 s on 4 vCPUs (Intel Xeon).", "r²SCAN single point with electric field gradients on a coarser k-mesh as a check (13 atoms, 360 k-points): 86 s on 4 vCPUs (Intel Xeon).", "r²SCAN single point (13 atoms, 360 k-points): 29 s on 16 vCPUs (Intel Xeon).", "Together these used 19 vCPU-minutes."]}}